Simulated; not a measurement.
{"formula": "Te2SeO7", "space_group": "Pmn2_1", "property": "point defect", "of": {"defect": "Sb on Te's site"}, "method": {"name": "r²SCAN+rVV10 supercell at one k-point, searched from several starting structures in PBEsol, corrected for its size, and set against HSE06's band edges", "program": "VASP 6.6.1, with our DFT code for the band edges and the permittivity, and pydefect 0.10.1 for the correction"}, "notes": ["Charges from +1 to −1 were calculated, in a supercell of 80 atoms whose images lie 11.3 Å apart. There, at one mean-value k-point, away from Γ, VASP relaxed nine defect structures with PBEsol, and then, with r²SCAN+rVV10, the best at each charge that the defect held. A relaxation stops, often at its first step in the second functional, once it is predicted to gain under 4 meV more in the first or 8 meV in the second, and that gain is counted. One that runs out of steps may have up to 50 meV left. The size correction (after Kumagai and Oba) uses a static permittivity of 12.2 to 15.3 by axis.", "The remaining notes are on the crystal's structure and ground state.", "The gap in r²SCAN+rVV10 is typically 20 to 30% too narrow, by our tests."], "caution": "Some of these results are doubtful; see the notes after them.", "values": {"host_band_gap_eV": 4.55, "stable_charges": [1, -1], "transition_levels": [{"charges": "+1/-1", "above_valence_band_eV": 1.78, "below_conduction_band_eV": 2.77}], "formation_energy_with_fermi_level_at_valence_band_top_eV": {"+1": -0.6, "-1": 2.96}, "formation_energy_with_fermi_level_in_mid_gap_eV": 0.69, "growth_for_these_energies": {"chemical_potentials_from_elements_at_0_K_eV": {"Sb": -3.77, "Te": -2.09}, "in_equilibrium_with": ["the phases into which the crystal would decompose, in its place", "solid TeO₃ from the Materials Project", "solid Te₄O₉ from the Materials Project", "solid Sb₂O₃(TeO₃)₂ from the Materials Project"]}}, "structure": {"cell": {"a": 8.577, "b": 7.371, "c": 4.768}, "sites": [["Te", "4b", 0.2062, 0.1709, 0], ["Se", "2a", 0, 0.4595, 0.4315], ["O", "2a", 0, 0.103, 0.1293], ["O", "2a", 0, 0.3027, 0.6792], ["O", "2a", 0, 0.6649, 0.5561], ["O", "4b", 0.1588, 0.431, 0.2363], ["O", "4b", 0.2147, 0.9165, 0.8469]], "relaxed_in": "r²SCAN+rVV10", "starting_structure": "a calculated one from the Open Quantum Materials Database"}, "ground_state": {"method": "r²SCAN+rVV10", "program": "our DFT code", "energy_above_hull_meV_per_atom": 37, "magnetic_order": "none"}, "notes_on_the_results": {"notes": ["Aligned by the mean electrostatic potential, HSE06's valence-band top lies 0.55 eV below r²SCAN+rVV10's, and its conduction-band bottom 0.40 eV above r²SCAN+rVV10's, whose gap is 3.60 eV with the supercell's settings. These values leave out spin–orbit coupling, which narrows the ground state's gap by 0.04 eV. Unless it is said below, a deep level stays put while those edges move, so its depth changes by that edge's shift.", "The level (+1/−1) takes more than one electron at once (negative U), and there the charge 0 lies 0.26 eV higher with its hole self-trapped (and its self-interaction taken out).", "At a charge of −1, it has 4 O at 2.01 to 2.34 Å, where Te had 4 O at 1.90 to 2.26 Å. At a charge of +1, it has 6 O at 1.93 to 2.09 Å, where Te had 4 O at 1.90 to 2.26 Å, and one O atom has moved 1.0 Å towards the defect's site.", "By these energies the crystal can't form from O₂ at 1000 K and 1 bar (−1.10 eV for O), so, of the growths that its competing phases allow, the one that needs the least of that gas is taken, whether or not it is the best. These energies put the crystal 37 meV per atom above its competing phases of other formulas, so it is taken as level with them, which narrows the chemical potentials' range or fixes them.", "The following capture's numbers are only for information, and aren't settled, since one of its two states is never stable. At a charge of 0 the defect can capture an electron from the conduction-band bottom, which frees 3.03 eV. The atoms then move, by 4.5 amu^½ Å in mass-weighted distance, and give 1.12 eV to phonons, so the emission peaks at 1.91 eV. Of that relaxation, 0.33 eV is the correction for the cell's size, mostly for the ions' polarisation beyond it. The motion and its forces are only those within the cell. By the forces that set off that motion, the phonons' mean energy is 63 meV, and so the Huang–Rhys factor is 18. That makes the band 0.62 eV wide at half its height in the cold, and 0.68 eV at 300 K. The two states' parabolas cross 0.81 eV up, which is the classical barrier to capture without light. Any error in HSE06's gap passes into these energies. This capture is at the level (0/−1), 1.52 eV above the valence-band top and 3.03 eV below the conduction-band bottom. That isn't among the levels above, since the state at a charge of 0 misses being stable by 0.26 eV where it comes nearest. In that state the hole traps itself. 36% of its orbital is on one Sb, with 36% in all on four O nearby. The Sb's 4 bonds to O, of 2.01 to 2.34 Å, shorten by between 0.05 and 0.18 Å. Farther out, one O at 2.86 Å moves most, by 0.36 Å inwards.", "With the Fermi level at the valence-band top, the formation energy is 1.44 eV at a charge of 0. By these runs that charge is never stable.", "With the Fermi level less than 0.60 eV above the valence-band top, or less than 1.59 eV below the conduction-band bottom, its energy is below zero, so it would form until it had pushed the Fermi level back.", "Only the nearest neighbours are listed, so longer bonds may be left out. HSE06 often makes so wide a gap too narrow, by a few tenths of an eV or, in the widest, by over 2 eV, so levels may lie further from one edge or both than is given, and one just inside the true gap may be missed. The edges' error also passes into the formation energies of charged states, and of those with a shallow or localised carrier."], "on_the_method": {"known_error": "Twenty donors' levels were 0.15 eV from measured ones on average, but the seven deeper than 0.1 eV were 0.4 off and the worst 1.4; formation energies were 0.5 eV off for Schottky and Frenkel pairs, nearly all in halides, and a like calculation of neutral oxygen vacancies was 0.8 eV off."}}, "run_times": {"this_property": ["Our DFT code, r²SCAN single point, 2 runs (20 atoms): 11 s (45 k-points) and 34 s (144 k-points) on 4 vCPUs (Intel Xeon).", "Our DFT code, r²SCAN single point with band energies, 2 runs (20 atoms, 45 k-points): 14 s (bands at 47 k-points) and 17 s (bands at 64 k-points) on 16 vCPUs (AMD EPYC).", "Our DFT code, r²SCAN single point with band energies, 2 runs (20 atoms): 16 s (72 k-points, bands at 4 k-points) and 23 s (45 k-points, bands at 10 k-points) on 4 vCPUs (AMD EPYC).", "Our DFT code, HSE06 single point with band energies (20 atoms, 24 k-points, bands at 4 k-points): 1.8 min on 16 vCPUs (AMD EPYC).", "Our DFT code, r²SCAN DFPT Γ-point phonons, permittivity and Born charges with their ground state (20 atoms, 45 k-points, further k-points of its own for the field's response): 56 s on 16 vCPUs (AMD EPYC).", "pydefect, finite-size charge corrections, 16 runs: 2 to 4 s each on 4 vCPUs, summing to 37 s.", "Its runs, timed or not, include those on the perfect crystal, and any on an element, but not those behind its hull of competing phases."]}}